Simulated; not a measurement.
{"formula": "Rh2Pt4Sb", "space_group": "C2/m", "property": "plasma frequency and Fermi velocity", "method": {"name": "r²SCAN", "program": "The DFT code and BoltzTraP2 26.3.1", "known_error": "In our tests on 28 metals, its plasma frequencies missed the measured ones by 13% in the median and were mostly too high, most of all in the magnets Fe and FeSn, at 1.7 and 2.6 times the measured."}, "notes": ["BoltzTraP2 interpolated the bands from 3958 irreducible k-points. The sums over the Fermi surface are at 300 K, without spin–orbit coupling. The plasma frequency is Drude's, unscreened. All electrons are taken to have one mean free path λ, which isn't calculated. Correlations that make electrons heavier are left out."], "values": {"plasma_frequency_eV": 3.33, "rms_fermi_velocity_1e5_m_per_s": 2.51, "resistivity_times_mean_free_path_1e-16_ohm_m2": 12.6, "lowest_plasma_frequency_eV": 2.46, "highest_plasma_frequency_eV": 3.82, "resistivity_times_mean_free_path_along_best_axis_1e-16_ohm_m2": 10.2, "resistivity_times_mean_free_path_along_worst_axis_1e-16_ohm_m2": 21.4}, "structure": {"cell": {"a": 8.646, "b": 3.974, "c": 6.391, "beta": 99.61}, "sites": [["Rh", "4i", 0.2893, 0, 0.8648], ["Pt", "4i", 0.1452, 0, 0.4254], ["Pt", "4i", 0.4285, 0, 0.2921], ["Sb", "2a", 0, 0, 0]], "relaxed_in": "r²SCAN", "starting_structure": "a calculated one from the Alexandria database"}, "ground_state": {"method": "r²SCAN", "program": "dft", "energy_above_hull_meV_per_atom": 45, "magnetic_order": "none"}, "notes_on_the_results": {"notes": ["The plasma frequency is 3.82 eV along a, 3.55 along b and 2.46 normal to the ab plane, with a root mean square of 3.33. On their own k-mesh, these sums have 1.04 states per eV and atom at the Fermi level.", "The resistivity times λ is 10.2 × 10⁻¹⁶ Ω m² at 3° from a, 10.7 along b and 21.4 at 3° from the normal to the ab plane, with a harmonic mean of 12.6."]}, "run_times": {"this_property": ["r²SCAN single point with band energies, 9 runs (7 atoms, 450 k-points): from 7 s (bands at 516 k-points) to 20 s (bands at 1,403 k-points) on 16 vCPUs (AMD EPYC), summing to 2.1 min.", "BoltzTraP2, band interpolation and Boltzmann transport, 3 runs (7 atoms, 6 bands): from 4 s (199 irreducible k-points) to 12 s (1,403 irreducible k-points) on 4 vCPUs (AMD EPYC), summing to 22 s.", "BoltzTraP2, band interpolation and Boltzmann transport (7 atoms, 6 bands, 3,958 irreducible k-points): 38 s on 32 vCPUs (AMD EPYC).", "Together these used 55 vCPU-minutes."]}}